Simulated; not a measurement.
{"formula": "SrEuMgWO6", "space_group": "F-43m", "property": "orbital make-up of the electronic states", "method": {"name": "r²SCAN, with Löwdin's projections of the states", "program": "our DFT code", "known_error": "In our tests on 61 crystals, our DFT code and VASP agreed within 0.05 eV on a centre and 1 point on a share nine times in ten, but another choice of orbitals often changes a share by 10 to 60% of itself, and typically moves a centre by 0.1 eV, or by 0.3 for an early metal's d and 0.7 for a metal's p."}, "notes": ["Our DFT code projects the states on free atoms' orbitals, made orthogonal by Löwdin's method, and our own script averages over energy, so counts and shares are approximate.", "A shell's centre is the mean energy of the middle 80% of its filled states, over all its element's atoms, and its marks are the means around their 10% and 90% points. Its count includes its share of the bonds, so a formally empty shell has one too.", "What a shell has below the lowest energy that is counted, as in the 2s bands of N, O and F, is left out, so its count can be short.", "Energies are from the valence-band top, and states are counted down to −12 eV. A shell may have gaps between its marks, so its centre is a mean and needn't be a level. Weight in a distant band can pull a mark far out, and the centre too.", "The shares of the highest filled and the lowest empty state are means over any states that are degenerate with them. Those within 0.3 eV can differ, since a flatter band nearby can outweigh that state.", "The rest of the states lies in shells that aren't named, such as most elements' outer s, or in no orbital, as between the atoms. Most metals' empty p shells aren't projected on, so their neighbours' counts and shares take in part of that weight.", "The empty d shell of Sr is projected on for the shares, and not for the counts.", "The d shells of Sr and Eu are wide enough to take in part of the neighbours' states, so their weight in the filled states can be too high.", "These states are calculated without spin–orbit coupling, which would split Eu 4f and W 5d, and could mix or swap the make-up of the band edges.", "The remaining notes are on the crystal's structure and ground state.", "r²SCAN can make the volume of a compound of divalent Eu 5% too small.", "r²SCAN puts europium's filled 4f states too high, so the real gap may be much wider than r²SCAN's.", "The ground state's two gaps alone don't show whether spin–orbit coupling has inverted the bands.", "With spin–orbit coupling a gap in r²SCAN is usually too narrow, unless the bands are inverted, so it needn't be nearer the real one than the gap without.", "r²SCAN can choose the wrong magnetic order, or give one to a crystal that really has none."], "structure": {"cell": {"a": 7.896}, "sites": [["Sr", "4a", 0, 0, 0], ["Eu", "4b", 0.5, 0.5, 0.5], ["Mg", "4c", 0.25, 0.25, 0.25], ["W", "4d", 0.75, 0.75, 0.75], ["O", "24g", 0.5072, 0.25, 0.25]], "relaxed_in": "r²SCAN", "starting_structure": "a calculated one from the Materials Project"}, "values": {"filled_shells": {"Eu 5d": {"electrons_per_atom": 0.8, "centre_eV": -5.62, "lower_mark_eV": -7.8, "upper_mark_eV": -3.8}, "Eu 4f": {"electrons_per_atom": 6.9, "centre_eV": -0.1, "lower_mark_eV": -0.2, "upper_mark_eV": 0.0}, "W 5d": {"electrons_per_atom": 3.1, "centre_eV": -7.31, "lower_mark_eV": -8.0, "upper_mark_eV": -5.9}, "O 2p": {"electrons_per_atom": 5.1, "centre_eV": -5.24, "lower_mark_eV": -7.6, "upper_mark_eV": -3.6}}, "shares_within_0.3_eV_of_the_valence_band_top_percent": {"Eu 4f": 97, "W 5d": 1, "O 2p": 1}, "shares_within_0.3_eV_of_the_conduction_band_bottom_percent": {"W 5d": 59, "O 2p": 21, "Eu 4f": 7, "Eu 5d": 5, "Sr 4d": 3, "the rest": 5}, "shares_of_the_highest_filled_state_percent": {"Eu 4f": 95, "O 2p": 5}, "shares_of_the_lowest_empty_state_percent": {"W 5d": 52, "O 2p": 27, "Eu 4f": 7, "Eu 5d": 5, "Sr 4d": 3, "the rest": 6}, "other_spins_edge_below_the_valence_band_top_eV": 3.04, "other_spins_edge_above_the_conduction_band_bottom_eV": 0.01, "top_and_bottom_have_opposite_spins": false}, "ground_state": {"method": "r²SCAN", "program": "our DFT code", "energy_above_hull_meV_per_atom": 16, "magnetic_order": "ferromagnetic"}, "run_times": {"this_property": ["Our DFT code, r²SCAN single point with density of states, 2 runs (10 atoms, 7×7×7 k-mesh, 12×12×12 k-mesh for the density of states, spin-polarised): 18 to 19 s each on 16 vCPUs (AMD EPYC).", "Of these, the runs added for the analysis of the shells (methods run: r²SCAN) used 4.8 vCPU-minutes.", "Of these, the runs added for the analysis of the band edges (methods run: r²SCAN) used 5.1 vCPU-minutes.", "A calculation may also rest on runs that weren't added for it."]}}